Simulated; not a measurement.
{"formula": "CaMg2As2", "space_group": "P-3m1", "property": "core-level binding energy in X-ray photoemission", "of": {"line": "Ca 2p3/2"}, "method": {"name": "HSE06 without the valence electrons' spin–orbit coupling, with a core electron taken out of one atom in a supercell of 45 atoms, and the valence electrons relaxed (ΔSCF)", "program": "dft", "known_error": "In our tests without moments, this calculation in HSE06 missed 25 measured lines of B to Ti by 0.45 eV on average, mostly on the low side."}, "notes": ["The hole leaves the supercell charged. The DFT code adds 0.26 eV for its periodic images, with the electrons' permittivity of 7.6 to 7.9 that it gives in r²SCAN.", "Counted from the valence band's top, an energy tells as much of that top as of the atom's charge, and a spectrum that is counted from the Fermi level would lie higher.", "The energies are the calculation's own, with no measured line to set their scale. In the supercell, the DFT code's search for a lower state of the electrons was off. Satellites, vibrations and surfaces are left out.", "The remaining notes are on the crystal's structure and ground state.", "The gap in r²SCAN is typically 20 to 30% too narrow, by our tests."], "values": {"binding_energy_from_the_valence_band_top_eV": 345.23, "counted_from": "the valence band's top"}, "structure": {"cell": {"a": 4.347, "c": 7.116}, "sites": [["Ca", "1a", 0, 0, 0], ["Mg", "2d", "1/3", "2/3", 0.3662], ["As", "2d", "1/3", "2/3", 0.7493]], "relaxed_in": "r²SCAN", "starting_structure": "a measured one from the Crystallography Open Database"}, "ground_state": {"method": "r²SCAN", "program": "dft", "energy_above_hull_meV_per_atom": 0, "magnetic_order": "none"}, "notes_on_the_results": {"notes": ["The same calculation in plain r²SCAN gives 347.89 eV. Part of that difference is the core's own, and alike in all of the element's crystals."]}, "run_times": {"this_property": ["HSE06 single point (5 atoms, 81 k-points): 9 s on 16 vCPUs (AMD EPYC).", "r²SCAN DFPT permittivity and Born charges with their ground state (5 atoms, 196 k-points, 256-point k-mesh for the field's response in a reduced basis): 63 s on 4 vCPUs (AMD EPYC).", "pydefect, image-charge correction: 2 s on 4 vCPUs (AMD EPYC).", "HSE06 ΔSCF core-level binding energy from a ground state and a spin-polarised core-hole run (45 atoms, 9 k-points): 5.7 min on 32 vCPUs (AMD EPYC).", "r²SCAN single point (5 atoms, 81 k-points): 1 s on 4 vCPUs (AMD EPYC).", "r²SCAN ΔSCF core-level binding energy from a ground state and a spin-polarised core-hole run (45 atoms, 9 k-points): 39 s on 16 vCPUs (Intel Xeon).", "Together these used 3.3 vCPU-hours."]}}